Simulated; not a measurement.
{"formula": "Sr3GeSe4", "space_group": "Pmm2", "property": "spin–orbit splittings at the band edges", "method": {"name": "r²SCAN with spin–orbit coupling", "program": "dft", "known_error": "In our tests on 11 semiconductors with no atom heavier than tellurium, r²SCAN's split-off energies were typically 5% under the measured ones (in Carrier and Wei, arXiv:cond-mat/0403409), while its gaps are usually too narrow, and its spin splittings have had only one test against measurement (Sakano et al., arXiv:1205.3005)."}, "notes": ["The bands, and so the gap, were made self-consistent with spin–orbit coupling, with no atom moved.", "Coordinates of k are in the reciprocal axes of the conventional cell.", "The remaining notes are on the crystal's structure and ground state.", "The gap in r²SCAN+rVV10 is typically 20 to 30% too narrow, by our tests."], "caution": "The crystal's structure or ground state is in some doubt; see the notes after the results.", "structure": {"cell": {"a": 4.287, "b": 12.236, "c": 4.424}, "sites": [["Sr", "1a", 0, 0, 0], ["Sr", "2h", 0.5, 0.2553, 0.4967], ["Ge", "1b", 0, 0.5, 0.0299], ["Se", "1c", 0.5, 0, 0.4996], ["Se", "1d", 0.5, 0.5, 0.3894], ["Se", "2g", 0, 0.2581, 0.9977]], "relaxed_in": "r²SCAN+rVV10", "starting_structure": "a calculated one from the Open Quantum Materials Database"}, "values": {"r²SCAN_gap_without_the_coupling_eV": 1.42, "r²SCAN_gap_with_the_coupling_eV": 1.32, "valence_top_at": "near k = (0.08, 0.5, 0.49)", "conduction_bottom_at": "near k = (0.05, 0, 0.5)", "valence_spin_splitting_meV": 110, "conduction_spin_splitting_meV": 71}, "ground_state": {"method": "r²SCAN+rVV10", "program": "dft", "energy_above_hull_meV_per_atom": 69, "magnetic_order": "none"}, "notes_on_the_results": {"notes": ["Without the coupling, neither edge is a threefold level that lies clear of the other bands, so no split-off energy is given.", "Spins at the valence edge: the band's two branches lie 107 meV apart. The edge lies 0.112 Å⁻¹ from the zone-boundary point k = (0, 0.5, 0.5), where time reversal makes them meet, and 123 meV higher than the band there. That is more than the splitting, so the edge has been moved by something else, and no linear coefficient describes it. Close to that point the band's branches part by 2αk, with α of 0.62 eV Å along [1 0 0] and next to nothing across it, which doesn't count as the edge's.", "Spins at the conduction edge: the band's two branches lie 71 meV apart. The edge lies 0.073 Å⁻¹ from the zone-boundary point k = (0, 0, 0.5), where time reversal makes them meet, and 39 meV lower than the band there. The mean of the two branches is lower at the edge too, and without the coupling the edge already lies 0.05 Å⁻¹ from that point. So it has been moved by something besides the splitting, and no linear coefficient describes it. Close to that point the band's branches part by 2αk, with α of 0.54 eV Å along [1 0 0] and next to nothing across it, which doesn't count as the edge's.", "The remaining notes are on the crystal's structure and ground state.", "The crystal's relaxation began in space group Pm with 8 atoms in the primitive cell, and ended within 0.03 Å of the higher symmetry of space group Pmm2.", "Another structure of this formula, one from Alexandria in space group Pmn2_1, lies 19 meV per atom below the crystal."]}, "run_times": {"this_property": ["r²SCAN single point, 2 runs (8 atoms): 8 s (36 k-points) and 22 s (168 k-points) on 4 vCPUs (AMD EPYC).", "r²SCAN single point with band energies, 4 runs (8 atoms, 36 k-points): from 16 s (bands at 39 k-points) to 28 s (bands at 109 k-points) on 4 vCPUs (AMD EPYC), summing to 82 s.", "r²SCAN+SOC single point with band energies (8 atoms, 36 k-points, with a search for the band edges over many further k-points): 48 s on 16 vCPUs (AMD EPYC).", "Together these used 20 vCPU-minutes."]}}